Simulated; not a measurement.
{"formula": "TiNiSn", "space_group": "F-43m", "property": "relaxed structure and ground state", "method": {"name": "B3LYP", "program": "dft", "in_general": "The crystal is relaxed with density functional theory in a plane-wave PAW code, using B3LYP, a hybrid functional that was fitted to molecules, with a fifth of exact exchange, with spin. DFT starts from a learned potential's guess (PET-MAD or PET-OMat) where that lies near the starting structure, and from the starting structure too where the guess goes far. A few collinear magnetic orders are tried wherever a moment survives, and the relaxation keeps the starting symmetry unless such an order lowers it. All this is at 0 K, for perfectly ordered crystals, without zero-point energy, spin–orbit coupling, a Hubbard U or long-range dispersion forces. Here r²SCAN relaxes each crystal first and searches its magnetic orders. B3LYP then relaxes it again on a coarser k-mesh, and its energy is corrected to the usual mesh by the change that r²SCAN shows between the two. In HSE06, where we tested it, that leaves an error of about 2 meV per atom in an insulator, and up to 20 in a metal. Where both functionals give a crystal no moments and a gap of over 0.15 eV, and r²SCAN shows that the coarser mesh displaces its structure, that is corrected in the same way.", "caveats": ["Elemental Ni's magnetic order and energy are in doubt, since its d orbitals have several states. In our tests in HSE06, a ferromagnet of lower symmetry lay 0.05 eV per atom below the cubic one that was compared."]}, "notes": ["Elemental Ni's magnetic order and energy are in doubt, since its d orbitals have several states. In our tests in HSE06, a ferromagnet of lower symmetry lay 0.05 eV per atom below the cubic one that was compared."], "values": {"volume_Å3_per_atom": 17.59, "density_g_per_cm3": 7.09, "band_gap_eV": 1.11, "least_direct_gap_eV": 1.94, "magnetic_order": "none"}, "structure": {"cell": {"a": 5.954}, "sites": [["Ti", "4a", 0, 0, 0], ["Ni", "4c", 0.25, 0.25, 0.25], ["Sn", "4b", 0.5, 0.5, 0.5]], "relaxed_in": "B3LYP", "starting_structure": "a calculated one from the Materials Project", "before_relaxation": {"space_group": "F-43m", "cell": {"a": 5.907}, "sites": [["Ti", "4a", 0, 0, 0], ["Ni", "4c", 0.25, 0.25, 0.25], ["Sn", "4b", 0.5, 0.5, 0.5]]}}, "notes_on_the_results": {"notes": ["Relaxed TiNiSn: space group F-43m, 3 atoms in the primitive cell, 17.59 Å³ per atom, 7.09 g/cm³", "Neighbours: Ti has 4 Ni at 2.58 Å and 6 Sn at 2.98 Å. Ni has 4 Sn at 2.58 Å and 4 Ti at 2.58 Å. Sn has 4 Ni at 2.58 Å and 6 Ti at 2.98 Å.", "Formation energy: −0.562 eV per atom, from hcp Ti (space group P6_3/mmc), ferromagnetic fcc Ni (space group Fm-3m) and grey Sn (space group Fd-3m).", "Magnetism: no moments. No lower state with moments came from a search in r²SCAN, or from a start with high spins in B3LYP.", "r²SCAN had relaxed the crystal to 17.16 Å³ per atom.", "Band gap (B3LYP): 1.11 eV, indirect, from Γ to X. The least direct gap is 1.94 eV, at X. On this structure r²SCAN's gap is 0.53 eV, and its least direct gap is 1.32 eV."]}, "run_times": {"this_calculation": ["r²SCAN single point, 5 runs (3 atoms): from 3 s (9×9×9 k-mesh) to 13 s (6×6×6 k-mesh, spin-polarised) on 4 vCPUs, summing to 31 s.", "r²SCAN relaxation (3 atoms, 7×7×7 k-mesh, 4 steps): 12 s on 4 vCPUs (Intel Xeon).", "B3LYP single point, 4 runs (3 atoms): from 7 s (6×6×6 k-mesh) to 16 s (6×6×6 k-mesh, spin-polarised) on 16 vCPUs (AMD EPYC), summing to 46 s.", "B3LYP relaxation (3 atoms, 6×6×6 k-mesh, 4 steps): 22 s on 16 vCPUs (AMD EPYC).", "r²SCAN single point with band energies, 3 runs (3 atoms, 432 k-points): from 2 s (bands at 28 k-points) to 7 s (bands at 96 k-points) on 4 vCPUs, summing to 13 s.", "B3LYP single point with band energies (3 atoms, 7×7×7 k-mesh, bands at 4 k-points): 16 s on 16 vCPUs (AMD EPYC).", "Together these used 26 vCPU-minutes."]}}